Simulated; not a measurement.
{"formula": "NbPd12Sn3", "space_group": "P4/mmm", "property": "plasma frequency and Fermi velocity", "method": {"name": "r²SCAN", "program": "The DFT code and BoltzTraP2 26.3.1", "known_error": "In our tests on 28 metals, its plasma frequencies missed the measured ones by 13% in the median and were mostly too high, most of all in the magnets Fe and FeSn, at 1.7 and 2.6 times the measured."}, "notes": ["BoltzTraP2 interpolated the bands from 1309 irreducible k-points. The sums over the Fermi surface are at 300 K, without spin–orbit coupling. The plasma frequency is Drude's, unscreened. All electrons are taken to have one mean free path λ, which isn't calculated. Correlations that make electrons heavier are left out."], "values": {"plasma_frequency_eV": 2.18, "rms_fermi_velocity_1e5_m_per_s": 4.1, "resistivity_times_mean_free_path_1e-16_ohm_m2": 44.6, "lowest_plasma_frequency_eV": 1.19, "highest_plasma_frequency_eV": 2.54, "resistivity_times_mean_free_path_along_best_axis_1e-16_ohm_m2": 33.0, "resistivity_times_mean_free_path_along_worst_axis_1e-16_ohm_m2": 149}, "structure": {"cell": {"a": 3.982, "c": 15.977}, "sites": [["Nb", "1a", 0, 0, 0], ["Pd", "1c", 0.5, 0.5, 0], ["Pd", "1d", 0.5, 0.5, 0.5], ["Pd", "2h", 0.5, 0.5, 0.2456], ["Pd", "4i", 0, 0.5, 0.1186], ["Pd", "4i", 0, 0.5, 0.3738], ["Sn", "1b", 0, 0, 0.5], ["Sn", "2g", 0, 0, 0.2519]], "relaxed_in": "r²SCAN", "starting_structure": "a calculated one from the Alexandria database"}, "ground_state": {"method": "r²SCAN", "program": "dft", "energy_above_hull_meV_per_atom": 1, "magnetic_order": "none"}, "notes_on_the_results": {"notes": ["The plasma frequency is 2.54 eV in the ab plane and 1.19 along c, with a root mean square of 2.18. On their own k-mesh, these sums have 0.17 states per eV and atom at the Fermi level.", "The resistivity times λ is 33.0 × 10⁻¹⁶ Ω m² in the ab plane and 149 along c, with a harmonic mean of 44.6."]}, "run_times": {"this_property": ["r²SCAN single point with band energies, 11 runs (16 atoms, 196 k-points): from 10 s (bands at 40 k-points) to 63 s (bands at 320 k-points) on 16 vCPUs, summing to 6.3 min.", "BoltzTraP2, band interpolation and Boltzmann transport, 5 runs (16 atoms, 9 bands): from 4 s (98 irreducible k-points) to 11 s (1,309 irreducible k-points) on 4 vCPUs (AMD EPYC), summing to 28 s.", "Together these used 1.7 vCPU-hours."]}}